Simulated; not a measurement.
{"formula": "PdPtAl2", "space_group": "Fm-3m", "property": "Bader charges", "method": {"name": "r²SCAN, with Bader's analysis of the density", "program": "our DFT code", "known_error": "In our tests on over 100 crystals, our DFT code's and VASP's mean charges of an element differed by 0.01 e in the median, and by about 0.3 e at most, in perchlorates, where our DFT code's match a calculation with all the electrons."}, "notes": ["A Bader charge is not an oxidation state: in a salt it's usually smaller, and in an alloy it also counts how the atoms share the space.", "Our own script averages the atoms' charges, and gives any maximum of the density on a bond between two like atoms of a non-metal or metalloid to those atoms.", "Electrons between the atoms, as in an electride, count as an atom's unless the density has a maximum there.", "The values leave out spin–orbit coupling."], "caution": "The crystal's structure or ground state is in some doubt; see the notes after the results.", "values": {"mean_charges_e": {"Pd": -1.39, "Pt": -2.68, "Al": 2.03}, "mean_basin_volumes_Å3": {"Pd": 19.8, "Pt": 26.1, "Al": 5.6}}, "structure": {"cell": {"a": 6.115}, "sites": [["Pd", "4a", 0, 0, 0], ["Pt", "4b", 0.5, 0.5, 0.5], ["Al", "8c", 0.25, 0.25, 0.25]], "relaxed_in": "r²SCAN", "starting_structure": "a calculated one from the Alexandria database"}, "ground_state": {"method": "r²SCAN", "program": "our DFT code", "energy_above_hull_meV_per_atom": 59, "magnetic_order": "none"}, "notes_on_the_results": {"notes": ["The remaining notes are on the crystal's structure and ground state.", "The crystal lies 59 meV per atom above another structure of this formula, one from OQMD in space group P2_1."]}, "run_times": {"this_property": ["Our DFT code, r²SCAN single point with Bader charges (4 atoms, 15×15×15 k-mesh): 6 s on 4 vCPUs (AMD EPYC)."]}}